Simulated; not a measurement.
{"formula": "Li5CrO4", "space_group": "P2/m", "property": "effective masses", "method": {"name": "r²SCAN+U without spin–orbit coupling or phonons, as the bare bands' conductivity masses, averaged over each edge's carriers at 300 K", "program": "The DFT code and BoltzTraP2 26.3.1"}, "notes": ["A carrier's mass is the harmonic mean over directions.", "The distance to the next band is the least at one k-point, among the states within 0.1 eV of the edge.", "The moments are held in their order, which a real crystal may have lost at 300 K. Another order, even of nearly the same energy, can halve or double a heavy mass.", "Values are capped at 50 mₑ. A heavier mass is only rough, and the interpolation's noise can make it far too light.", "These masses can depend strongly on the U, and with the same U two codes differed by a quarter in one of our tests. Real carriers in such a crystal may hop as small polarons, which are left out.", "The remaining notes are on the crystal's structure and ground state.", "In our tests on oxides, the gap in r²SCAN with a U missed measured ones by 0.5 eV on average, and was about as often too wide as too narrow.", "r²SCAN+U can choose the wrong magnetic order, or give one to a crystal that really has none."], "caution": "Some of these results are doubtful; see the notes after them.", "values": {"electron_mass_mₑ": 7.4, "electron_masses_by_direction_mₑ": {"along b": 2.6, "at 2° from [10−1]": "over 50", "at 5° from [101]": "over 50"}, "electron_density_of_states_mass_mₑ": 18, "effective_density_of_conduction_states_at_300_K_per_cm3": 1.9e+21, "distance_to_the_next_conduction_band_of_its_spin_eV": 0.07, "hole_mass_mₑ": 8.0, "hole_masses_by_direction_mₑ": {"at 2° from the normal to the ab plane": 5.6, "along b": 6.7, "at 2° from a": 21}, "hole_density_of_states_mass_mₑ": 14, "effective_density_of_valence_states_at_300_K_per_cm3": 1.4e+21, "distance_to_the_next_valence_band_of_its_spin_eV": 0.0}, "structure": {"cell": {"a": 5.012, "b": 3.061, "c": 5.273, "beta": 91.38}, "sites": [["Li", "1a", 0, 0, 0], ["Li", "2m", 0.3758, 0, 0.6751], ["Li", "2n", 0.341, 0.5, 0.1511], ["Cr", "1f", 0, 0.5, 0.5], ["O", "2m", 0.2203, 0, 0.3453], ["O", "2n", 0.2442, 0.5, 0.8123]], "relaxed_in": "r²SCAN+U (U = 1 eV on Cr)", "starting_structure": "a calculated one from the Open Quantum Materials Database"}, "ground_state": {"method": "r²SCAN+U", "program": "dft", "energy_above_hull_meV_per_atom": 46, "magnetic_order": "antiferromagnetic"}, "notes_on_the_results": {"notes": ["Electrons: 2.58 mₑ along b, 75 at 2° from [10−1] and 230 at 5° from [101], with a harmonic mean of 7.40. Their density-of-states mass, with all bands and valleys, is 17.9 mₑ. At the edge's own wavevector, the next band of its spin lies 0.57 eV higher. Among the states within 0.1 eV of the edge, that vertical distance falls to about 0.07 eV.", "HSE06 puts a band edge in another valley, so the masses may differ from these.", "The magnetic cell is twice as large as the crystal's primitive cell. That folds the bands, so the next band can be the same one, brought from another wavevector."], "on_the_method": {"known_error": "We have no test on magnets or on bands as narrow as its electrons' and holes', whose masses depend strongly on the functional and the U, and whose real carriers often hop as small polarons."}}, "run_times": {"this_property": ["r²SCAN+U single point with band energies, 6 runs (20 atoms, 240 k-points, spin-polarised): from 6 s (bands at 2 k-points) to 24 s (bands at 320 k-points) on 16 vCPUs (AMD EPYC), summing to 95 s.", "BoltzTraP2, band interpolation and Boltzmann transport (20 atoms, 10 bands, 549 irreducible k-points): 11 s on 4 vCPUs (Intel Xeon).", "Together these used 26 vCPU-minutes."]}}